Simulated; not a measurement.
{"formula": "Y3S2", "space_group": "R-3c", "property": "relaxed structure and formation energy", "method": {"name": "r²SCAN", "program": "dft", "known_error": "On compounds other than oxides and halides in our tests, it missed measured formation enthalpies by 0.06 eV per atom and volumes by 1.6% on average. Its competing phases and elements may have used any of our builds. Put on one zero, their energies agreed within 0.13 meV per atom in nine of ten, but about one magnetic run in fifty ended in another state."}, "notes": ["A learned potential took the relaxation's first steps, and DFT finished it. No distortion of lower symmetry was looked for, except any that an order of spins or orbitals brings, so the crystal may be unstable against one.", "The hull is built from a list of measured and predicted phases of these elements, in the same method. Most of those were relaxed by a learned potential and then loosely by DFT, which in a few left the potential's cell as it was.", "In our tests the cohesive energies of 22 transition metals missed by 0.4 eV per atom on average, and a compound carries its elements' errors in proportion.", "The states at the Fermi level are averaged over about 0.1 eV.", "The formation energy is relative to hcp Y (ferromagnetic in r²SCAN, unlike the real metal; the moments lower that metal by about 40 meV per Y atom) and orthorhombic S₈."], "caution": "Some of these results are doubtful; see the notes after them.", "values": {"formation_energy_eV_per_atom": -1.755, "energy_above_hull_meV_per_atom": 69, "cohesive_energy_eV_per_atom": 5.41, "band_gap_eV": 0.0, "states_at_fermi_level_per_eV_per_atom": 0.51, "unenhanced_sommerfeld_coefficient_mJ_per_K2_per_mol_of_atoms": 1.2, "density_g_per_cm3": 4.46, "volume_Å3_per_atom": 24.63, "magnetic_order": "antiferromagnetic", "kind_of_order_is_decided_in_this_method": true, "net_moment_μB_per_formula_unit": 0.0, "dimensions_of_bonding": 3, "is_polar": false, "nearest_neighbours_Å": {"Y–S": 2.71}, "neighbours": {"Y": "4 S (2 at 2.71 and 2 at 2.76 Å) [YS₄, with angles of 74, 90, 131 and 132°]", "S": "6 Y (3 at 2.71 and 3 at 2.76 Å)"}, "shortest_distances_of_other_pairs_Å": {"Y–Y": 3.82}, "lowest_mixture_of_other_formulas": [{"formula": "Y6S5", "space_group": "C2/m", "share_of_atoms": 0.88, "formation_energy_eV_per_atom": -2.068, "structure_is_from": "Alexandria"}, {"formula": "Y", "share_of_atoms": 0.12}], "energy_above_that_mixture_meV_per_atom": 65}, "structure": {"cell": {"a": 6.672, "c": 19.169}, "sites": [["Y", "18e", 0.3305, 0, 0.25], ["S", "12c", 0, 0, 0.1634]], "relaxed_in": "r²SCAN", "before_relaxation": {"source": "a calculated one from the Alexandria database", "space_group": "R-3c", "cell": {"a": 6.7, "c": 19.033}, "sites": [["Y", "18e", 0.3291, 0, 0.25], ["S", "12c", 0, 0, 0.1627]]}}, "notes_on_the_results": {"notes": ["Through its 4 S, Y shares edges with 4 Y, and corners with 12 Y (Y–S–Y 91 to 177°).", "The crystal lies 69 meV per atom above another structure of this formula, one from Alexandria in space group R-3m. That structure has a formation energy of −1.825 eV per atom and 24.2 Å³ per atom, and is listed with 5 atoms in its primitive cell. On its own mesh of k-points, that structure's gap is zero in r²SCAN (a full calculation may find another magnetic order, and a gap that differs by about 1 eV).", "Only some starts reach its moments, and DFT often gives such a metal moments that the real one lacks, so this one's may not be real."]}, "run_times": {"relaxation_and_ground_state": ["The learned potential PET-MAD, first guess at the structure, which DFT may not use (10 atoms): 11 s on 4 vCPUs (AMD EPYC).", "r²SCAN single point, 8 runs (10 atoms): from 9 s (200 k-points, light settings) to 38 s (162 k-points, spin-polarised, light settings) on 4 vCPUs (Intel Xeon), summing to 2.6 min.", "r²SCAN single point, 5 runs (spin-polarised): from 9 s (20 atoms, 81 k-points, light settings) to 15 s (10 atoms, 162 k-points, light settings) on 16 vCPUs (AMD EPYC), summing to 60 s.", "r²SCAN relaxation, 3 runs (10 atoms, 196 k-points, spin-polarised, 5 steps): 10 to 18 s each on 16 vCPUs (AMD EPYC), summing to 39 s.", "r²SCAN single point with band energies (10 atoms, 432 k-points, bands at 94 k-points, spin-polarised): 19 s on 16 vCPUs (AMD EPYC).", "Together these used 43 vCPU-minutes."]}}